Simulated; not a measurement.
{"formula": "CuInZrS3", "space_group": "P2_1/m", "property": "effective masses", "method": {"name": "r²SCAN without spin–orbit coupling or phonons, as the bare bands' conductivity masses, averaged over each edge's carriers at 300 K", "program": "The DFT code and BoltzTraP2 26.3.1", "known_error": "In our tests against HSE06 with spin–orbit coupling, r²SCAN's mean masses were 8% off for the electrons of 12 semiconductors and 13% off for the holes of nine, which were mostly too light."}, "notes": ["A carrier's mass is the harmonic mean over directions.", "The distance to the next band is the least at one k-point, among the states within 0.1 eV of the edge.", "Coordinates of k are in the reciprocal axes of the conventional cell.", "The remaining notes are on the crystal's structure and ground state.", "r²SCAN puts Cu's and Ag's filled d levels too high, so such a compound's gap is typically 0.6 to 1.1 eV too narrow, and can close."], "values": {"electron_mass_mₑ": 0.98, "electron_masses_by_direction_mₑ": {"along b": 0.43, "at 9° from a": 1.5, "at 9° from the normal to the ab plane": 11}, "electron_density_of_states_mass_mₑ": 1.7, "effective_density_of_conduction_states_at_300_K_per_cm3": 5.6e+19, "conduction_bottom_at": "zone-boundary point k = (0.5, 0, 0)", "distance_to_the_next_conduction_band_eV": 0.24, "hole_mass_mₑ": 1.4, "hole_masses_by_direction_mₑ": {"along b": 0.9, "at 9° from [101]": 1.3, "at 6° from [10−1]": 3.2}, "hole_density_of_states_mass_mₑ": 1.8, "effective_density_of_valence_states_at_300_K_per_cm3": 6e+19, "valence_top_at": "zone-boundary point k = (0.5, 0, −0.5)", "distance_to_the_next_valence_band_eV": 0.0}, "structure": {"cell": {"a": 8.5, "b": 3.725, "c": 8.934, "beta": 110.17}, "sites": [["Cu", "2e", 0.0817, 0.25, 0.1022], ["In", "2e", 0.2173, 0.25, 0.75], ["Zr", "2e", 0.6847, 0.25, 0.6633], ["S", "2e", 0.1203, 0.25, 0.3695], ["S", "2e", 0.534, 0.25, 0.3476], ["S", "2e", 0.7865, 0.25, 0.9619]], "relaxed_in": "r²SCAN", "starting_structure": "a calculated one from the Alexandria database"}, "ground_state": {"method": "r²SCAN", "program": "dft", "energy_above_hull_meV_per_atom": 43, "magnetic_order": "none"}, "run_times": {"this_property": ["r²SCAN single point with band energies, 6 runs (12 atoms, 100 k-points): from 10 s (bands at 59 k-points) to 20 s (bands at 320 k-points) on 16 vCPUs (AMD EPYC), summing to 89 s.", "BoltzTraP2, band interpolation and Boltzmann transport (12 atoms, 5 bands, 723 irreducible k-points): 25 s on 4 vCPUs (Intel Xeon).", "Together these used 25 vCPU-minutes."]}}